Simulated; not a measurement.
{"formula": "Ca2V3O8", "space_group": "C2/m", "property": "vacancy", "of": {"defect": "Ca vacancy", "charge": 0}, "method": {"name": "r²SCAN+U (U = 1 eV on V) supercell, relaxed in a fixed cell", "program": "dft", "known_error": ""}, "notes": ["It is in a ferromagnetic supercell of 104 atoms that repeats every 11.5 Å.", "In the compound the chemical potential of Ca is at most its element's, and wherever it is lower, the vacancy costs less by as much.", "Only the neutral defect was calculated, though in a crystal with a gap a charged one may cost less.", "The remaining notes are on the crystal's structure and ground state.", "r²SCAN+U can choose the wrong magnetic order, or give one to a crystal that really has none.", "A U can give moments to a compound with one d electron that really has none, as it does the metal SrVO₃, and VO₂, whose ions really pair."], "caution": "The crystal's structure or ground state is in some doubt; see the notes after the results.", "values": {"formation_energy_with_its_atom_put_in_its_element_eV": 7.19, "element_as": "fcc Ca (space group Fm-3m)", "change_of_net_moment_muB": -2.0}, "structure": {"cell": {"a": 11.136, "b": 6.189, "c": 4.872, "beta": 111.26}, "sites": [["Ca", "4i", 0.2758, 0, 0.8403], ["V", "2a", 0, 0, 0], ["V", "4h", 0, 0.2707, 0.5], ["O", "4i", 0.0996, 0, 0.3934], ["O", "4i", 0.3975, 0, 0.5455], ["O", "8j", 0.1039, 0.2183, 0.8866]], "relaxed_in": "r²SCAN+U (U = 1 eV on V)", "starting_structure": "a calculated one from the Materials Project"}, "ground_state": {"method": "r²SCAN+U", "program": "dft", "energy_above_hull_meV_per_atom": 23, "magnetic_order": "ferromagnetic", "kind_of_order_is_decided_in_this_method": false}, "notes_on_the_results": {"notes": ["Relaxing moves the nearest atoms: 6 O by up to 0.23 Å outwards.", "The crystal's gap in r²SCAN+U is 0.96 eV, and the vacancy leaves no level deep in it, and no free electrons or holes.", "If Ca's charge in the crystal is +2, as was assumed, its vacancy leaves two holes. A U can hold them on single atoms, so relaxations were started with them on chosen atoms, and with none chosen. In the lowest, they go mainly to 1 V at 3.4 Å and 1 V at 3.6 Å from the empty site. The moment within those atoms' spheres is 0.1 μB, against 0.8 in the crystal. Of the three starts, one ended in that state. The start on 1 V at 3.4 Å and 1 V at 5.4 Å ended with them on 1 V at 3.4 Å and 1 V at 5.4 Å, 0.26 eV higher. The start with none chosen ended with them on 1 V at 3.4 Å and 2 V at 3.6 Å, 0.18 eV higher. No start put a lone hole on a single anion. Other placements may be lower.", "A learned potential (PET-OMat) gave DFT its first guess, and found no other low minimum by pushing the atoms around this vacancy. Two further starting structures for DFT had a new bond between two of the vacancy's anions. Those gave no clearly lower form. Also relaxed: the same site from a starting structure with bonded anions, 3.34 eV higher (its largest move is O's 0.64 Å and its shortest new contact is O–O at 1.46 Å); the same site from a starting structure with bonded anions, 3.51 eV higher (its largest move is O's 0.89 Å and its shortest new contact is O–O at 1.47 Å).", "The remaining notes are on the crystal's structure and ground state.", "The magnetic order is undecided, since the lowest states are too close to rank with confidence.", "The gap depends on the order: in r²SCAN+U and on the same k-points, another state, with opposed spins and no net moment, has a gap that is 0.08 eV wider."]}, "run_times": {"this_property": ["The learned potential PET-OMat, relaxations of a supercell with a vacancy (103 atoms, 1 defect position): 80 s on 16 vCPUs (AMD EPYC).", "r²SCAN+U relaxation in a fixed cell, 11 runs (2×2×2 k-mesh, spin-polarised): from 3.3 min (104 atoms, 7 steps) to 15 min (103 atoms, 22 steps) on 16 vCPUs, summing to 77 min.", "r²SCAN+U single point, 2 runs (13 atoms, spin-polarised): 18 s (256 k-points) and 24 s (64 k-points) on 4 vCPUs (Intel Xeon 6975P-C).", "r²SCAN+U single point, 2 runs (103 atoms, 32 k-points, spin-polarised): 4.3 to 5.2 min each on 16 vCPUs (AMD EPYC).", "Together these used 24 vCPU-hours.", "Its runs, timed or not, include those on the perfect crystal, but not any shared ones behind its element's energy."]}}